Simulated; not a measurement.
{"formula": "Cs2CeNp3O12", "space_group": "R-3m", "property": "orbital make-up of the electronic states", "method": {"name": "r²SCAN+U (U = 1 eV on Ce and 1 eV on Np), with Löwdin's projections of the states", "program": "dft", "known_error": "We haven't tested it with a U on an f shell, and without a U another choice of orbitals often changes a share by 10 to 60% of itself, and typically moves a centre by 0.1 eV, or by 0.3 for an early metal's d and 0.7 for a metal's p."}, "notes": ["The DFT code projects the states on free atoms' orbitals, made orthogonal by Löwdin's method, and our own script averages over energy, so counts and shares are approximate.", "A shell's centre is the mean energy of the middle 80% of its filled states, over all its element's atoms, and its marks are the means around their 10% and 90% points. Its count includes its share of the bonds, so a formally empty shell has one too.", "What a shell has below the lowest energy that is counted, as in the 2s bands of N, O and F, is left out, so its count can be short.", "Energies are from the valence-band top, and states are counted down to −12 eV, or −17 for Cs 5p. A shell may have gaps between its marks, so its centre is a mean and needn't be a level. Weight in a distant band can pull a mark far out, and the centre too.", "The U lowers the filled states of the shell that it acts on and raises the empty ones, so these figures depend on its size.", "In reality the 5f states of Np are much changed by spin–orbit coupling and by correlation, which are left out, so their figures are only a rough guide.", "The shares of the highest filled and the lowest empty state are means over any states that are degenerate with them. Those within 0.3 eV can differ, since a flatter band nearby can outweigh that state.", "The rest of the states lies in shells that aren't named, such as most elements' outer s, or in no orbital, as between the atoms. Most metals' empty p shells aren't projected on, so their neighbours' counts and shares take in part of that weight.", "The empty d shell of Cs isn't projected on, so the other atoms' shares take in part of that weight.", "The d shells of Ce and Np are wide enough to take in part of the neighbours' states, so their weight in the filled states can be too high.", "These states are calculated without spin–orbit coupling, which would split Ce 4f and Cs 5p.", "The remaining notes are on the crystal's structure and ground state.", "The ground state's moments on neptunium are the spins alone, without the orbital moments that spin–orbit coupling brings. The real moments on neptunium, and their order, may be quite different, or they may vanish.", "In our tests on UO₂, CeO₂ and CeF₃, the gap in r²SCAN+U was about 1 to 3 eV too narrow (against the measured gaps in Chen and Kaltsoyannis, J. Phys. Chem. C 126, 11426, 2022; Lukens et al., Chemical Science, 2023; and Itoh et al., Journal of Luminescence, 2009).", "With spin–orbit coupling a gap in r²SCAN+U is usually too narrow, so it needn't be nearer the real one than the gap without.", "r²SCAN+U can choose the wrong magnetic order, or give one to a crystal that really has none."], "caution": "The crystal's structure or ground state is in some doubt; see the notes after the results.", "structure": {"cell": {"a": 7.929, "c": 19.057}, "sites": [["Cs", "6c", 0, 0, 0.3799], ["Ce", "3a", 0, 0, 0], ["Np", "9d", 0.5, 0, 0.5], ["O", "18h", 0.1269, 0.8731, 0.1843], ["O", "18h", 0.136, 0.864, 0.935]], "relaxed_in": "r²SCAN+U (U = 1 eV on Ce and 1 eV on Np)", "starting_structure": "a calculated one from the Alexandria database"}, "values": {"filled_shells": {"Cs 5p": {"electrons_per_atom": 6.0, "centre_eV": -6.62, "lower_mark_eV": -6.7, "upper_mark_eV": -6.5}, "Ce 5d": {"electrons_per_atom": 1.3, "centre_eV": -2.74, "lower_mark_eV": -3.8, "upper_mark_eV": -1.2}, "Ce 4f": {"electrons_per_atom": 0.8, "centre_eV": -1.3, "lower_mark_eV": -2.6, "upper_mark_eV": -0.2}, "Np 6d": {"electrons_per_atom": 1.6, "centre_eV": -2.95, "lower_mark_eV": -3.8, "upper_mark_eV": -1.8}, "Np 5f": {"electrons_per_atom": 3.5, "centre_eV": -1.21, "lower_mark_eV": -2.6, "upper_mark_eV": -0.1}, "O 2p": {"electrons_per_atom": 4.5, "centre_eV": -1.85, "lower_mark_eV": -3.4, "upper_mark_eV": -0.3}}, "shares_within_0.3_eV_of_the_valence_band_top_percent": {"O 2p": 58, "Np 5f": 36, "Ce 4f": 2, "the rest": 4}, "shares_within_0.3_eV_of_the_conduction_band_bottom_percent": {"Ce 4f": 84, "Np 5f": 13, "O 2p": 2, "the rest": 1}, "shares_of_the_highest_filled_state_percent": {"O 2p": 88, "Np 5f": 5, "the rest": 6}, "shares_of_the_lowest_empty_state_percent": {"Ce 4f": 79, "Np 5f": 18, "O 2p": 2, "the rest": 1}, "other_spins_edge_below_the_valence_band_top_eV": 0.02, "other_spins_edge_above_the_conduction_band_bottom_eV": 0.01, "top_and_bottom_have_opposite_spins": false}, "ground_state": {"method": "r²SCAN+U", "program": "dft", "energy_above_hull_meV_per_atom": 10, "magnetic_order": "ferrimagnetic", "kind_of_order_is_decided_in_this_method": false}, "notes_on_the_results": {"notes": ["The highest energy at which Cs 5p holds most of the states is −6.51 eV, and the next band begins 2.35 eV above that.", "The remaining notes are on the crystal's structure and ground state.", "The magnetic order is undecided, since the lowest states are too close to rank with confidence.", "The electrons with a U may settle in several states, and this is the lowest that a search found in this cell."]}, "run_times": {"this_property": ["r²SCAN+U single point with density of states (18 atoms, 4×4×4 k-mesh, 9×9×9 k-mesh for the density of states, spin-polarised): 2.8 min on 16 vCPUs (Intel Xeon)."]}}